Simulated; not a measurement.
{"formula": "NbMnAl2", "space_group": "P4/mmm", "property": "plasma frequency and Fermi velocity", "method": {"name": "r²SCAN", "program": "The DFT code and BoltzTraP2 26.3.1", "known_error": "In our tests on 28 metals, its plasma frequencies missed the measured ones by 13% in the median and were mostly too high, most of all in the magnets Fe and FeSn, at 1.7 and 2.6 times the measured."}, "notes": ["BoltzTraP2 interpolated the bands from 702 irreducible k-points. The sums over the Fermi surface are at 300 K, without spin–orbit coupling. The plasma frequency is Drude's, unscreened. All electrons are taken to have one mean free path λ, which isn't calculated. Correlations that make electrons heavier are left out.", "These are the figures of the magnetic order that is given, and can change much with that order.", "The remaining notes are on the crystal's structure and ground state.", "r²SCAN can give a metal moments that are too large, or that the real one lacks, and can choose the wrong order."], "structure": {"cell": {"a": 2.782, "c": 7.911}, "sites": [["Nb", "1a", 0, 0, 0], ["Mn", "1b", 0, 0, 0.5], ["Al", "2h", 0.5, 0.5, 0.2695]], "relaxed_in": "r²SCAN", "starting_structure": "a calculated one from the Alexandria database"}, "values": {"plasma_frequency_eV": 4.78, "rms_fermi_velocity_1e5_m_per_s": 5.46, "resistivity_times_mean_free_path_1e-16_ohm_m2": 12.7, "lowest_plasma_frequency_eV": 4.07, "highest_plasma_frequency_eV": 5.1, "resistivity_times_mean_free_path_along_best_axis_1e-16_ohm_m2": 11.3, "resistivity_times_mean_free_path_along_worst_axis_1e-16_ohm_m2": 16.9, "spin_polarisation_of_current_percent": 4}, "ground_state": {"method": "r²SCAN", "program": "dft", "energy_above_hull_meV_per_atom": 32, "magnetic_order": "ferromagnetic"}, "notes_on_the_results": {"notes": ["The plasma frequency is 5.10 eV in the ab plane and 4.07 along c, with a root mean square of 4.78.", "The resistivity times λ is 11.3 × 10⁻¹⁶ Ω m² in the ab plane and 16.9 along c, with a harmonic mean of 12.7.", "The mean plasma frequency is 3.45 eV for the majority spin and 3.31 eV for the minority spin, which add in squares. In these sums the two spins have 0.16 and 0.29 states per eV and atom, with root-mean-square velocities of 6.68 and 4.68 × 10⁵ m/s. With one relaxation time, the current's spin polarisation is 4%, in favour of the majority spin."]}, "run_times": {"this_property": ["r²SCAN single point with band energies, 5 runs (4 atoms, 3,468 k-points, spin-polarised): from 6 s (bands at 126 k-points) to 11 s (bands at 320 k-points) on 16 vCPUs (AMD EPYC), summing to 47 s.", "BoltzTraP2, band interpolation and Boltzmann transport, 3 runs (4 atoms, 8 bands): from 14 s (126 irreducible k-points) to 21 s (702 irreducible k-points) on 4 vCPUs (AMD EPYC), summing to 52 s.", "Together these used 16 vCPU-minutes."]}}